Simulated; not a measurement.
{"property": "binding of a point defect to a dislocation", "host": "GaSb", "host_structure": "zinc-blende", "dislocation": "30° Shockley partial", "burgers_vector": "1/6⟨112⟩, 2.50 Å long", "line": "⟨110⟩", "glide_plane": "{111}", "core": "Sb core", "form": "glide set, with its core atoms paired along the line", "defect": "Ga vacancy", "series": ["Substitutes for Ga, and its vacancy, at the 30° Shockley partial (Sb core) in GaSb, by defect", "Ga vacancy at the dislocations of GaSb, by dislocation"], "definition": "The defect's energy in the perfect crystal less that at its best place found at the core, each over the same cell without it, so that a positive value means attraction. The defect is defined by the atoms added and removed, and may take any shape. The main value has the Fermi level at the middle of each method's own gap, and on each side the charge that HSE06 makes stable there, among those found. The cores' own bands keep their filling.", "cell": "A periodic cell of 576 atoms, 17.3 Å long along the line, has two straight dislocations of opposite sign, joined by a ribbon of intrinsic stacking fault. Each lies 21 Å from the nearest other, and the cell was strained to cancel its mean stress, except along the line. The two cores are chemically unlike, and can carry opposite charges, which shifts each one's electrostatic potential. One dislocation takes the defect.", "method": "Plane-wave PAW DFT in our DFT code, at 0 K, with no vibrations or spin–orbit coupling. Every run has a cutoff of 330 eV (the middle of its fade, and below the program's default for many elements), with our DFT code's larger frozen core for Sb, and Gaussian smearing of 0.01 eV. r²SCAN relaxed the structures, at its own lattice. The values in HSE06 and a dielectric-dependent r²SCAN hybrid (6.4% exact exchange, which is 1/ε∞ in r²SCAN) are single points on those. Each supercell's energy follows our DFT code's search for lower electronic states, magnetic ones included. The reference is a perfect supercell of 576 atoms with the same length along the line. Forces are under 0.02 eV/Å, at the k-point (¼, ¼, ¼). Charged cells have Kumagai and Oba's correction, with r²SCAN's static permittivity (a mean of 16.8), and the two cells are aligned by the potential at the atoms farthest from the cores. A charge counts only where our own test finds its carriers bound to the defect, and not spread through the cell or along a core. A carrier that only a hybrid's own relaxation would trap is missed.", "search": "At the core the learned potential PET-MAD made 68 relaxations, from unlike sites and from random leaps. At each charge of the main search another learned potential relaxed 48 starts. In 144 more in all, a neighbour had filled the vacancy. DFT relaxed 23 structures: the lowest of those and some sites picked for their strain or bonding, and at other charges its own lowest and some with a bond opened. The perfect crystal was searched likewise, with 7 in DFT.", "known_errors": "This kind of calculation missed its small check against measurements. In Si, r²SCAN binds neutral O 44% and neutral B 90% more strongly than measured, and neutral Au 53% more weakly, though measurements average over sites. A weaker check of sites, mostly against images of nitride alloys, passed with 9 of 10: in eight cases in GaN, AlN and diamond (four from one experiment) r²SCAN puts the solute on the observed side of the core, as its size alone would, and in GaN it picks the dislocation that gathers more Al, but not the one that gathers more Mg. Binding energies in other hosts, and the charge levels, are unchecked. In 15 repeats, a cell with 1.8 times the atoms changed r²SCAN's binding by 0.025 eV (3%) on average, and by up to 0.08 eV (20%) for a charged dopant in GaAs. In 5, a longer line changed it by 0.016 eV (1%) on average. In 29 random cases, two searches from different seeds, one twice as wide and neither with exchanges of atoms, gave main values within 0.05 eV in 25. For a vacancy and an interstitial in SiC they differed by 0.6 and 0.7 eV (19 and 66%). In 6 cases the energy at some charge differed by over 0.1 eV, so the other charges and the levels are less sure. On 67 bindings in 14 semiconductors, r²SCAN in VASP differed by 0.024 eV (2%) on average, and at most by 0.18 eV (43%), for Cu in InP. That leaves out five in which VASP ended in another spin state, and those in which it gave no value. In 58 tests of r²SCAN, PBEsol and RPBE on small cells, these settings gave forces within 0.5% of those at 600 eV with the default cores.", "doubts": ["A charged defect's binding here includes the electrostatic potential of a charged line, which depends on the distance to the other core, and in a real crystal on its screening.", "Some of these results are doubtful; see the notes after them."], "charge": {"at_the_core": -2, "in_the_perfect_crystal": -3}, "binding_energy_eV": {"r²SCAN": 0.99, "HSE06": 1.0, "dielectric-dependent r²SCAN hybrid": 1.02}, "agreement": "All find attraction. They span 0.03 eV, or 3% of their mean size.", "by_charge": {"+3": {"r²SCAN at the core": "leaves holes in a band", "r²SCAN in the perfect crystal": "not calculated"}, "+1": {"r²SCAN at the core": "2 Sb + 1 Ga at 2.41–2.64 Å from the defect's middle, 0.0 μB, but not stable while the clean core is neutral, so the core itself may hold these carriers", "r²SCAN in the perfect crystal": "2 Ga + 1 Sb at 2.09–2.32 Å from the defect's middle, 0.0 μB, and metastable, as freeing carriers to a band gains 0.60 eV"}, "0": {"r²SCAN at the core": "leaves holes in a band", "r²SCAN in the perfect crystal": "4 Sb at 2.33–2.36 Å from the defect's middle, 1.0 μB"}, "−1": {"r²SCAN at the core": "4 Sb at 2.39–2.54 Å from the defect's middle, 0.0 μB", "r²SCAN in the perfect crystal": "4 Sb at 2.32–2.35 Å from the defect's middle, 0.0 μB", "binding_eV": {"r²SCAN": 0.98, "HSE06": 1.08}}, "−2": {"r²SCAN at the core": "4 Sb at 2.39–2.56 Å from the defect's middle, 1.0 μB", "r²SCAN in the perfect crystal": "4 Sb at 2.32–2.35 Å from the defect's middle, 1.0 μB", "binding_eV": {"r²SCAN": 0.92, "HSE06": 1.0}}, "−3": {"r²SCAN at the core": "4 Sb at 2.39–2.51 Å from the defect's middle, 0.0 μB", "r²SCAN in the perfect crystal": "4 Sb at 2.32 Å from the defect's middle, 0.0 μB", "binding_eV": {"r²SCAN": 0.82, "HSE06": 0.86}}}, "charge_levels": {"about": "Transitions between the charges that count, in eV above the perfect crystal's valence edge, so with no shallow, hydrogen-like ones. HSE06 has only the charges that r²SCAN makes stable in or near its gap, at the core or in the crystal. The core's are given only within the window in which the clean core stays neutral, as judged by the clean array's bands and by opening a bond to trap two carriers.", "r²SCAN": {"crystal's_gap": 0.42, "in_the_perfect_crystal": {"0/−1": 0.06, "−1/−2": 0.15, "−2/−3": 0.28}, "window": [0.09, 0.36], "at_the_core": {"−1/−2": 0.21}, "binding_eV_with_the_Fermi_level_at_the_window's_ends": [0.98, 0.84]}, "HSE06": {"crystal's_gap": 0.78, "in_the_perfect_crystal": {"0/−1": 0.11, "−1/−2": 0.21, "−2/−3": 0.38}, "window": [0.1, 0.65], "at_the_core": {"−1/−2": 0.29, "−2/−3": 0.52}, "binding_eV_with_the_Fermi_level_at_the_window's_ends": [1.08, 0.86]}}, "by_place": {"about": "r²SCAN's binding at each unlike place that it relaxed, with the charge −3 there and in the perfect crystal.", "columns": ["x from the core's middle (Å)", "y", "the clean site's volume (% over the crystal's)", "nearest atoms", "binding (eV)"], "rows": [[2.1, -0.1, 7.4, "4 Sb at 2.39–2.51 Å from the defect's middle", 0.82], [-2.4, -0.1, 7.0, "4 Sb at 2.37–2.48 Å from the defect's middle", 0.79], [2.3, -0.1, -0.8, "4 Sb at 2.20–2.44 Å from the defect's middle", 0.68], [-2.5, 0.0, 0.0, "4 Sb at 2.17–2.46 Å from the defect's middle", 0.67], [-8.9, -10.7, 0.1, "4 Sb at 2.30–2.33 Å from the defect's middle", 0.06, "between the dislocations"]]}, "structures_in_r²SCAN": {"about": "Of the main states. Atoms are given in Å from the middle of the defect, with z along the line, and at the core y normal to {111}. The crystal's nearest neighbours are 2.66 Å apart.", "clean_core": {"period_ang": 8.67, "in_8.67_ang_of_line": {"rings_of_3_4_5_or_7_atoms": {"5": 3}, "atoms_without_their_four_usual_neighbours": {"Sb bonded to 3 Ga and 1 Sb": 2}}, "shortest_and_longest_bonds_ang": {"Ga–Sb": [2.61, 2.76], "Sb–Sb": [2.93, 2.93]}, "least_and_greatest_bond_angle_deg": [92, 123]}, "at_the_core": {"ang_from_the_core's_middle": 2.4, "side": "level with its middle", "clean_site's_Voronoi_volume_percent_over_the_crystal's": 7.0, "clean_site's_neighbours": {"Sb": 4}, "electron's_potential_energy_at_the_clean_site_over_the_far_atoms'_eV": -0.22, "nearest_atoms": "4 Sb at 2.39–2.56 Å from the defect's middle", "ang_off_its_site": 0.0, "host_atoms_that_moved_over_0.3_bonds": 0, "moment_added_to_the_cell_muB": 1.0, "charge_correction_eV": 0.16, "atoms": ["Sb -1.11 -0.79 1.96", "Sb 0.37 2.32 0.69", "Sb 1.97 -0.97 -1.16", "Sb -1.28 -0.99 -1.98", "Ga -0.87 3.41 -1.43", "Ga 2.15 -3.55 -0.44", "Ga -3.74 -0.02 -1.87", "Ga -0.18 -0.03 -4.19", "Ga -1.47 -3.43 2.10", "Ga -3.60 -0.04 2.40", "Ga -0.28 0.01 4.39", "Sb -0.30 -4.50 -0.10", "Ga -1.50 -3.60 -2.27", "Ga 4.44 -0.05 -0.78", "Ga -0.89 3.54 2.66", "Ga 2.77 3.46 0.94", "Sb 0.28 2.59 -3.72", "Sb -3.47 2.64 -1.65", "Sb 2.20 -1.14 -4.05"]}, "in_the_perfect_crystal": {"nearest_atoms": "4 Sb at 2.32 Å from the defect's middle", "ang_off_its_site": 0.0, "host_atoms_that_moved_over_0.3_bonds": 0, "moment_added_to_the_cell_muB": 0.0, "charge_correction_eV": 0.36, "atoms": ["Sb 1.09 -0.78 -1.89", "Sb 1.09 -0.78 1.89", "Sb -2.19 -0.78 0.00", "Sb 0.00 2.32 0.00", "Ga -3.69 -0.06 -2.05", "Ga -1.18 3.49 2.05", "Ga 3.62 -0.06 2.17", "Ga -3.69 -0.06 2.05", "Ga 2.36 3.50 0.00", "Ga -1.18 3.50 -2.05", "Ga 3.62 -0.06 -2.18", "Ga 0.08 -0.06 -4.22", "Ga 1.26 -3.39 -2.18", "Ga -2.51 -3.40 0.00", "Ga 0.08 -0.06 4.22", "Ga 1.26 -3.40 2.18"]}}, "notes_on_the_results": {"doubts": ["Our DFT code warned of gap_may_close in HSE06 and the dielectric-dependent r²SCAN hybrid."]}, "run_times": ["r²SCAN relaxation of the host alone in the dipole's cell, with a search for lower electronic states, in our DFT code (576 atoms): 65 s on one H100.", "a search of a defect's sites and shapes, with the learned potential PET-MAD, 2 runs (576 atoms): 194 to 268 s each on 16 vCPUs (AMD EPYC).", "r²SCAN relaxation of the defect in the dipole's cell, with a search for lower electronic states, in our DFT code, 23 runs (575 atoms): 62 to 246 s each on one H100.", "relaxations with a learned potential, and not DFT, 21 runs (575 atoms): 2 to 9 s each on one shared H100.", "HSE06 single point of the defect in the dipole's cell, with a search for lower electronic states, in our DFT code, 4 runs (575 atoms): 134 to 195 s each on one H100.", "HSE06 single point of the host alone in the dipole's cell, with a search for lower electronic states, in our DFT code (576 atoms): 136 s on one H100.", "r²SCAN relaxation of carriers that the clean core traps, in the dipole's cell, with a search for lower electronic states, in our DFT code, 2 runs (576 atoms): 65 to 72 s each on one H100.", "HSE06 single point of carriers that the clean core traps, in the dipole's cell, with a search for lower electronic states, in our DFT code (576 atoms): 144 s on one H100.", "dielectric-dependent r²SCAN hybrid single point of the defect in the dipole's cell, with a search for lower electronic states, in our DFT code (575 atoms): 186 s on one H100.", "dielectric-dependent r²SCAN hybrid single point of the host alone in the dipole's cell, with a search for lower electronic states, in our DFT code (576 atoms): 178 s on one H100.", "r²SCAN relaxation of the host alone in the perfect supercell, with a search for lower electronic states, in our DFT code (576 atoms): 57 s on one H100.", "r²SCAN relaxation of the defect in the perfect supercell, with a search for lower electronic states, in our DFT code, 7 runs (575 atoms): 61 to 160 s each on one H100.", "HSE06 single point of the defect in the perfect supercell, with a search for lower electronic states, in our DFT code, 4 runs (575 atoms): 146 to 816 s each on one H100.", "HSE06 single point of the host alone in the perfect supercell, with a search for lower electronic states, in our DFT code (576 atoms): 136 s on one H100.", "dielectric-dependent r²SCAN hybrid single point of the defect in the perfect supercell, with a search for lower electronic states, in our DFT code (575 atoms): 176 s on one H100.", "dielectric-dependent r²SCAN hybrid single point of the host alone in the perfect supercell, with a search for lower electronic states, in our DFT code (576 atoms): 161 s on one H100."]}